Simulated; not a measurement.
{"material": "amorphous SiO₂/largely crystalline HfO₂ with an oxide layer of 50% Nb and 50% Tm", "family": "dipole layers between amorphous silica and largely crystalline hafnia", "design": {"dopant": "Tm", "codopant": "Nb", "share": 50}, "added_cations_1e14_per_cm2": {"Nb": 3.63, "Tm": 3.63}, "method": "Learned potentials made this structure. NEP89 quenched the two films, and PET-MAD relaxed them, and then, with every mass set to 25 u, melted the middle of the stack at 5000 K, held it at 3200 K for 4.5 ps, cooled it to 1400 K in 9 ps and then to 100 K, and relaxed it. r²SCAN in our DFT code at 500 eV (PAW, Γ point, dipole correction) then relaxed it for up to 12 steps, towards 0.12 eV/Å. Atoms tagged 0 stayed where the potentials put them, and those tagged 2 moved as one body. The undoped stacks' and crystalline oxides' values were calculated beforehand in our DFT code, with the same PAW files. A threshold shift is the vacuum step of a blank, which is the same stack with a layer of HfO₂, less this stack's. The learned potential is poor for open 4f shells, so it melted Lu in place of Tm, and only the DFT relaxation tells the two apart. There Tm is trivalent, with its 4f electrons held in the core, so their levels are left out of the gap.", "check_against_measurements": "This method missed its check: for six elements, differences between mean shifts were 0.32 V off, where 0.25 was allowed and predicting no change gives 0.44. That supports a large change's direction, and not its size. The other quantities are unchecked. No measured shift was compared for Nb. No measured shift was compared for Tm.", "limits": "There is no silicon channel, gate metal or fixed charge, and the layer was put at the interface by hand. The potentials have no explicit long-range electrostatics. PET-MAD's energies favour large dipoles more than r²SCAN's do, so it probably exaggerates differences between layers. The slab's free faces can set its gap. The melt's height is fixed by an assumed volume for each oxide, which the added thickness mostly repeats.", "note": "This is one small glass. Its step scatters from glass to glass by 0.6 to 1.2 V, depending on the layer, so only the mean of many is a prediction. A state's shares are as our DFT code divides it among the atoms, and another division would give other shares.", "caution": "Some of these results are doubtful; see the notes after them.", "zero_of_the_shifts": "The blank only adds HfO₂ to HfO₂, which should shift nothing, yet its vacuum step lies 0.26 ± 0.05 V from that of the stack with no layer, for an unknown cause. So the zero of these shifts is unsure by about that much, and those from the blank were mostly more negative than the measured ones. This layer's mean shift is negative from the blank and positive from the stack with no layer, so the calculation doesn't show which way it moves a threshold.", "threshold_shift_of_all_cells_V": {"mean": -0.153, "standard_error": 0.073, "cells": 128, "mean_from_the_stack_with_no_layer": 0.112}, "r2SCAN": {"vacuum_step_hafnia_less_silica_eV": -1.723, "slab_gap_eV": 3.258, "highest_filled_state_shares": {"O": 0.95, "Si": 0.0, "Hf": 0.03, "Nb": 0.02, "Tm": 0.0}, "lowest_empty_state_shares": {"O": 0.32, "Si": 0.0, "Hf": 0.06, "Nb": 0.61, "Tm": 0.01}, "threshold_shift_V": 0.552, "largest_force_left_eV_per_angstrom": 0.142, "dopants": {"Nb": {"effective_coordination_number": 4.74, "oxygen_bond_angstrom": 1.932, "share_of_its_oxygens_on_Si": 0.14, "share_of_its_oxygens_on_Hf": 0.68}, "Tm": {"effective_coordination_number": 5.49, "oxygen_bond_angstrom": 2.221, "share_of_its_oxygens_on_Si": 0.26, "share_of_its_oxygens_on_Hf": 0.53}}, "Si_O_Si_bridges": 45, "oxygens_on_one_Si": 6, "O_O_bonds": 0}, "structure_from_the_learned_potentials": {"cell_angstrom": [10.5, 10.5, 29.0], "elements": "O O O O O Si Si O O O O O O O Si O O Si O O O Si Si Si Si O O Si O O O Si O Si O O O O O O O Si O O O Si O Si O O Si Si O O Si O Si O O Si Si O O O Si O Si O O Si O Si Hf Hf Hf Hf Hf O O O O Hf O O Hf O Hf Hf Hf O O O O Hf O Hf O O O O O O O O O O O O O O O Hf Hf O Hf O Hf O O O Hf O Hf O O O O Hf O Hf O Hf Hf Hf O O O O O O O O O Hf Nb O O O Tm Tm Nb Nb O O O Tm O Tm O O O O Nb O O O O O", "tags": "111011110011111000011110100010110000011011011000010000010010110001100001212121212122212122111222111222212211211212212212111122111111212212212211111111111111111111111111", "positions_angstrom": [[2.273, 9.145, 13.262], [2.574, 8.728, 10.594], [2.19, 4.931, 9.883], [6.349, 4.383, 5.57], [6.991, 8.913, 9.161], [3.292, 9.277, 11.939], [2.817, 5.631, 11.243], [4.594, 8.703, 12.665], [3.03, 7.819, 5.922], [0.044, 4.913, 8.3], [10.277, 0.171, 9.896], [7.916, 3.766, 12.014], [8.39, 9.586, 11.526], [5.872, 4.89, 11.271], [1.623, 3.122, 12.2], [4.617, 9.996, 6.09], [5.6, 1.878, 5.576], [1.66, 4.864, 8.357], [2.139, 3.711, 7.324], [1.908, 6.571, 12.159], [7.048, 7.314, 11.165], [6.365, 3.395, 11.586], [2.503, 9.316, 9.092], [7.954, 4.515, 5.834], [5.816, 6.319, 10.578], [3.749, 8.804, 8.271], [10.024, 2.492, 7.256], [2.183, 3.877, 5.703], [6.45, 2.695, 10.048], [4.959, 3.397, 7.649], [0.259, 0.04, 12.5], [9.23, 3.132, 11.354], [3.728, 3.622, 5.274], [8.817, 10.15, 5.97], [9.662, 0.844, 5.238], [1.021, 2.878, 5.108], [1.15, 9.013, 8.269], [5.484, 2.682, 12.739], [6.207, 6.411, 8.992], [2.187, 6.271, 7.761], [0.083, 3.66, 12.121], [2.966, 1.332, 10.386], [5.723, 0.973, 8.049], [9.411, 8.305, 9.604], [2.544, 0.418, 9.146], [6.803, 7.678, 8.121], [1.872, 5.429, 5.295], [10.202, 9.527, 8.753], [5.679, 7.827, 6.952], [1.706, 2.184, 10.882], [5.149, 3.364, 6.022], [10.038, 2.383, 5.628], [9.385, 9.998, 7.471], [8.171, 4.303, 7.449], [5.798, 0.552, 6.467], [4.042, 2.338, 9.795], [9.48, 3.697, 8.198], [8.848, 3.365, 5.088], [8.954, 1.581, 11.662], [4.233, 8.568, 6.757], [7.964, 8.473, 10.424], [9.271, 3.278, 9.736], [7.244, 10.468, 6.087], [8.555, 5.945, 5.318], [9.135, 7.288, 6.037], [2.822, 4.235, 12.211], [5.364, 2.361, 8.871], [8.223, 7.359, 7.396], [0.26, 7.228, 6.214], [1.817, 6.752, 6.25], [8.934, 8.699, 5.235], [9.603, 0.169, 11.38], [0.991, 1.385, 23.476], [4.75, 4.838, 19.664], [3.586, 3.136, 22.391], [0.067, 8.368, 19.811], [8.834, 6.635, 22.368], [3.85, 3.146, 20.304], [2.469, 4.884, 22.095], [6.0, 3.159, 18.957], [7.714, 4.886, 22.083], [10.029, 2.434, 16.764], [4.956, 3.14, 23.864], [7.398, 10.13, 23.901], [6.25, 1.384, 23.487], [9.079, 10.12, 20.326], [3.586, 6.637, 22.388], [6.821, 3.897, 17.123], [8.832, 10.135, 22.367], [2.143, 3.133, 23.912], [8.073, 10.011, 16.458], [0.964, 6.607, 19.235], [0.042, 1.136, 15.355], [6.251, 4.885, 23.484], [10.201, 3.135, 23.843], [0.995, 4.883, 23.478], [9.103, 1.22, 18.331], [3.62, 1.6, 18.271], [1.07, 10.125, 19.899], [4.996, 1.392, 21.906], [4.996, 8.386, 21.904], [7.4, 6.635, 23.899], [2.141, 6.636, 23.905], [3.77, 10.198, 20.15], [7.715, 8.385, 22.08], [10.243, 1.389, 21.886], [8.652, 4.757, 18.006], [1.156, 3.143, 19.945], [10.244, 8.389, 21.888], [7.365, 4.961, 15.523], [8.016, 2.359, 16.349], [6.252, 8.383, 23.483], [7.865, 6.671, 18.419], [7.399, 3.136, 23.901], [0.995, 8.386, 23.476], [4.17, 6.692, 20.275], [3.584, 10.138, 22.387], [4.955, 10.138, 23.859], [2.793, 3.116, 16.174], [2.14, 10.136, 23.908], [9.809, 8.566, 16.445], [8.982, 6.543, 20.151], [5.067, 1.481, 19.712], [3.552, 8.331, 18.19], [10.202, 6.636, 23.842], [4.955, 6.637, 23.864], [10.021, 3.913, 15.36], [4.912, 8.539, 19.774], [5.512, 0.202, 14.868], [2.167, 6.962, 17.445], [3.218, 5.008, 18.243], [10.292, 4.636, 19.615], [8.832, 3.136, 22.368], [10.467, 1.452, 19.831], [2.468, 1.388, 22.093], [10.243, 4.884, 21.89], [9.125, 3.124, 20.267], [2.47, 8.389, 22.095], [4.994, 4.89, 21.905], [1.004, 8.738, 17.637], [10.199, 10.141, 23.841], [7.714, 1.385, 22.09], [6.302, 10.349, 20.129], [7.772, 10.113, 18.778], [2.44, 3.162, 17.915], [4.178, 6.484, 10.814], [2.853, 0.276, 15.146], [0.606, 3.998, 17.725], [4.028, 9.01, 14.652], [2.451, 10.287, 18.315], [1.173, 0.316, 14.153], [9.176, 5.54, 15.384], [1.092, 1.508, 17.898], [6.126, 5.596, 18.289], [5.59, 2.614, 16.015], [1.191, 7.244, 13.976], [6.08, 0.602, 17.825], [4.182, 2.134, 14.377], [1.982, 2.134, 13.477], [8.38, 7.132, 16.493], [6.592, 8.253, 18.723], [3.5, 0.393, 11.624], [6.708, 0.894, 16.12], [0.375, 6.682, 16.203], [9.658, 6.364, 13.861], [0.26, 9.115, 14.802], [9.107, 8.506, 18.435], [2.878, 7.382, 15.557]]}, "structure_after_r2SCAN": {"cell_angstrom": [10.5, 10.5, 29.0], "elements": "O O O O O Si Si O O O O O O O Si O O Si O O O Si Si Si Si O O Si O O O Si O Si O O O O O O O Si O O O Si O Si O O Si Si O O Si O Si O O Si Si O O O Si O Si O O Si O Si Hf Hf Hf Hf Hf O O O O Hf O O Hf O Hf Hf Hf O O O O Hf O Hf O O O O O O O O O O O O O O O Hf Hf O Hf O Hf O O O Hf O Hf O O O O Hf O Hf O Hf Hf Hf O O O O O O O O O Hf Nb O O O Tm Tm Nb Nb O O O Tm O Tm O O O O Nb O O O O O", "tags": "111011110011111000011110100010110000011011011000010000010010110001100001212121212122212122111222111222212211211212212212111122111111212212212211111111111111111111111111", "positions_angstrom": [[2.331, 9.306, 13.186], [2.629, 8.828, 10.579], [2.262, 4.9, 9.855], [6.349, 4.383, 5.57], [6.998, 8.936, 9.138], [3.369, 9.421, 11.892], [2.878, 5.667, 11.17], [4.643, 8.841, 12.654], [3.03, 7.819, 5.922], [0.044, 4.913, 8.3], [10.196, 0.284, 9.766], [8.004, 3.905, 11.916], [8.384, 9.726, 11.472], [5.912, 4.968, 11.233], [1.652, 3.216, 12.042], [4.617, 9.996, 6.09], [5.6, 1.878, 5.576], [1.66, 4.864, 8.357], [2.139, 3.711, 7.324], [1.877, 6.575, 11.99], [7.044, 7.415, 11.176], [6.487, 3.496, 11.443], [2.51, 9.365, 9.064], [7.954, 4.515, 5.834], [5.848, 6.405, 10.578], [3.749, 8.804, 8.271], [10.024, 2.492, 7.256], [2.183, 3.877, 5.703], [6.558, 2.784, 9.933], [4.959, 3.397, 7.649], [0.449, 0.068, 12.183], [9.303, 3.206, 11.319], [3.728, 3.622, 5.274], [8.817, 10.15, 5.97], [9.662, 0.844, 5.238], [1.021, 2.878, 5.108], [1.15, 9.013, 8.269], [5.631, 2.748, 12.567], [6.236, 6.426, 9.0], [2.187, 6.271, 7.761], [0.16, 3.824, 11.99], [2.989, 1.402, 10.287], [5.723, 0.973, 8.049], [9.43, 8.337, 9.646], [2.568, 0.472, 9.062], [6.803, 7.678, 8.121], [1.872, 5.429, 5.295], [10.202, 9.527, 8.753], [5.679, 7.827, 6.952], [1.732, 2.3, 10.72], [5.149, 3.364, 6.022], [10.038, 2.383, 5.628], [9.385, 9.998, 7.471], [8.171, 4.303, 7.449], [5.798, 0.552, 6.467], [4.128, 2.381, 9.798], [9.48, 3.697, 8.198], [8.848, 3.365, 5.088], [9.064, 1.678, 11.755], [4.233, 8.568, 6.757], [7.968, 8.557, 10.42], [9.302, 3.227, 9.71], [7.244, 10.468, 6.087], [8.555, 5.945, 5.318], [9.135, 7.288, 6.037], [2.93, 4.258, 12.18], [5.417, 2.381, 8.84], [8.223, 7.359, 7.396], [0.26, 7.228, 6.214], [1.817, 6.752, 6.25], [8.934, 8.699, 5.235], [9.636, 0.269, 11.286], [0.82, 1.821, 22.906], [4.584, 5.269, 19.132], [3.415, 3.571, 21.822], [-0.091, 8.831, 19.258], [8.663, 7.071, 21.798], [3.653, 3.574, 19.71], [2.298, 5.32, 21.526], [5.858, 3.592, 18.484], [7.543, 5.322, 21.514], [9.872, 2.817, 16.22], [4.785, 3.575, 23.295], [7.228, 10.566, 23.332], [6.08, 1.82, 22.918], [8.926, 10.545, 19.767], [3.416, 7.073, 21.819], [6.669, 4.294, 16.634], [8.661, 10.571, 21.797], [1.972, 3.569, 23.343], [7.868, 10.392, 15.936], [0.775, 6.996, 18.815], [-0.162, 1.373, 14.928], [6.08, 5.321, 22.915], [10.03, 3.571, 23.273], [0.824, 5.319, 22.908], [8.942, 1.622, 17.786], [3.462, 1.997, 17.724], [0.92, 10.562, 19.318], [4.825, 1.827, 21.336], [4.825, 8.821, 21.335], [7.229, 7.071, 23.329], [1.97, 7.072, 23.335], [3.598, 10.612, 19.563], [7.544, 8.82, 21.511], [10.072, 1.824, 21.317], [8.484, 5.205, 17.411], [0.993, 3.568, 19.422], [10.073, 8.825, 21.318], [7.138, 5.341, 15.0], [7.854, 2.76, 15.831], [6.081, 8.819, 22.913], [7.65, 7.085, 17.896], [7.228, 3.572, 23.331], [0.824, 8.822, 22.906], [3.985, 7.13, 19.712], [3.413, 10.574, 21.818], [4.784, 10.574, 23.29], [2.637, 3.57, 15.728], [1.969, 10.572, 23.339], [9.556, 8.912, 15.974], [8.752, 6.927, 19.61], [4.898, 1.897, 19.159], [3.421, 8.724, 17.546], [10.031, 7.072, 23.273], [4.784, 7.073, 23.295], [9.84, 4.276, 14.828], [4.722, 8.971, 19.198], [5.147, 0.626, 14.553], [1.951, 7.265, 17.035], [3.009, 5.443, 17.775], [10.118, 5.068, 19.07], [8.661, 3.572, 21.798], [10.314, 1.865, 19.272], [2.297, 1.824, 21.523], [10.072, 5.32, 21.32], [8.947, 3.551, 19.694], [2.299, 8.825, 21.525], [4.823, 5.326, 21.335], [0.782, 9.069, 17.166], [10.028, 10.577, 23.272], [7.544, 1.821, 21.52], [6.134, 10.756, 19.598], [7.595, 10.524, 18.247], [2.273, 3.565, 17.474], [4.211, 6.556, 10.796], [2.492, 0.206, 15.285], [0.428, 4.406, 17.21], [3.961, 9.13, 14.653], [2.28, 10.68, 17.62], [1.1, 0.443, 13.96], [8.953, 5.895, 14.914], [0.931, 1.945, 17.379], [5.93, 6.01, 17.742], [5.433, 3.047, 15.578], [1.062, 7.446, 13.665], [5.964, 1.083, 17.327], [4.093, 2.617, 13.979], [1.952, 2.193, 13.297], [8.113, 7.533, 15.959], [6.388, 8.689, 18.135], [3.531, 0.525, 11.557], [6.544, 1.297, 15.595], [0.123, 7.003, 15.802], [9.459, 6.728, 13.411], [0.041, 9.321, 14.343], [8.89, 8.889, 17.938], [2.7, 7.438, 15.178]]}, "notes_on_the_results": {"known_limit": "Where our DFT code holds a lanthanide's 4f shell in the core, it uses pslibrary's PAW files with an added f projector. That projector was set by agreement with VASP, so a repeat in VASP isn't wholly independent. "}, "run_times": ["melt and quench of 2 cells with the learned potential PET-MAD, 64 runs (168 atoms): 2,195 to 6,364 s each on 4 vCPUs (AMD EPYC, Intel Xeon).", "r²SCAN relaxation in our DFT code, 128 runs (168 atoms): 156 to 834 s each on 16 vCPUs (AMD EPYC, Intel Xeon).", "HSE06 single point in our DFT code, 4 runs (168 atoms): 662 to 961 s each on 16 vCPUs (AMD EPYC)."]}